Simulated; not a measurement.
{"formula": "Cs2NpNb3O12", "space_group": "R-3m", "property": "orbital make-up of the electronic states", "method": {"name": "r²SCAN, with Löwdin's projections of the states", "program": "our DFT code", "known_error": "In our tests on 61 crystals, our DFT code and VASP agreed within 0.05 eV on a centre and 1 point on a share nine times in ten, but another choice of orbitals often changes a share by 10 to 60% of itself, and typically moves a centre by 0.1 eV, or by 0.3 for an early metal's d and 0.7 for a metal's p."}, "notes": ["Our DFT code projects the states on free atoms' orbitals, made orthogonal by Löwdin's method, and our own script averages over energy, so counts and shares are approximate.", "A shell's centre is the mean energy of the middle 80% of its filled states, over all its element's atoms, and its marks are the means around their 10% and 90% points. Its count includes its share of the bonds, so a formally empty shell has one too.", "What a shell has below the lowest energy that is counted, as in the 2s bands of N, O and F, is left out, so its count can be short.", "Energies are from the valence-band top, and states are counted down to −12 eV, or −17 for Cs 5p. A shell may have gaps between its marks, so its centre is a mean and needn't be a level. Weight in a distant band can pull a mark far out, and the centre too.", "In reality the 5f states of Np are much changed by spin–orbit coupling and by correlation, which are left out, so their figures are only a rough guide.", "The shares of the highest filled and the lowest empty state are means over any states that are degenerate with them. Those within 0.3 eV can differ, since a flatter band nearby can outweigh that state.", "The rest of the states lies in shells that aren't named, such as most elements' outer s, or in no orbital, as between the atoms. Most metals' empty p shells aren't projected on, so their neighbours' counts and shares take in part of that weight.", "The empty d shell of Cs isn't projected on, so the other atoms' shares take in part of that weight.", "The d shell of Np is wide enough to take in part of the neighbours' states, so its weight in the filled states can be too high.", "These states are calculated without spin–orbit coupling, which would split Cs 5p.", "The remaining notes are on the crystal's structure and ground state.", "Where empty 5f levels set the gap, that in r²SCAN can be far narrower than a hybrid functional's, and we haven't tested it against measurement.", "With spin–orbit coupling a gap in r²SCAN is usually too narrow, so it needn't be nearer the real one than the gap without."], "structure": {"cell": {"a": 7.417, "c": 18.822}, "sites": [["Cs", "6c", 0, 0, 0.3852], ["Np", "3a", 0, 0, 0], ["Nb", "9d", 0.5, 0, 0.5], ["O", "18h", 0.1242, 0.8758, 0.1845], ["O", "18h", 0.1271, 0.8729, 0.938]], "relaxed_in": "r²SCAN", "starting_structure": "a calculated one from the Alexandria database"}, "values": {"filled_shells": {"Cs 5p": {"electrons_per_atom": 6.0, "centre_eV": -6.45, "lower_mark_eV": -6.6, "upper_mark_eV": -5.9}, "Np 6d": {"electrons_per_atom": 1.7, "centre_eV": -3.69, "lower_mark_eV": -5.1, "upper_mark_eV": -1.8}, "Np 5f": {"electrons_per_atom": 3.5, "centre_eV": -2.41, "lower_mark_eV": -3.7, "upper_mark_eV": -0.8}, "Nb 4d": {"electrons_per_atom": 2.5, "centre_eV": -3.45, "lower_mark_eV": -4.9, "upper_mark_eV": -1.5}, "O 2p": {"electrons_per_atom": 4.7, "centre_eV": -2.18, "lower_mark_eV": -4.4, "upper_mark_eV": -0.5}}, "shares_within_0.3_eV_of_the_valence_band_top_percent": {"O 2p": 94, "Np 5f": 2, "Nb 4d": 1, "the rest": 3}, "shares_within_0.3_eV_of_the_conduction_band_bottom_percent": {"Np 5f": 100}, "shares_of_the_highest_filled_state_percent": {"O 2p": 86, "Np 5f": 8, "Nb 4d": 1, "the rest": 6}, "shares_of_the_lowest_empty_state_percent": {"Np 5f": 100}}, "ground_state": {"method": "r²SCAN", "program": "our DFT code", "energy_above_hull_meV_per_atom": 21, "magnetic_order": "none"}, "notes_on_the_results": {"notes": ["The highest energy at which Cs 5p holds most of the states is −6.25 eV, and the next band begins 1.00 eV above that."]}, "run_times": {"this_property": ["Our DFT code, r²SCAN single point with density of states (18 atoms, 5×5×5 k-mesh, 9×9×9 k-mesh for the density of states): 30 s on 16 vCPUs (Intel Xeon)."]}}